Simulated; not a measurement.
{"formula": "Ag2HgSnSeS3", "space_group": "Cm", "property": "second-order optical susceptibility", "method": {"name": "r²SCAN perturbation theory to third order, for the electrons at low frequency with the ions held, on the structure from r²SCAN+rVV10", "program": "The DFT code, with our own scripts for the figures over directions", "known_error": "The error of these figures isn't known, since our tests against measurement counted no such run."}, "notes": ["The response has local fields but no excitons, and keeps r²SCAN's own gap, which is about 0.2 eV on its k-mesh, though a mesh can miss the band edges.", "Where a cation has a lone pair, as Pb, Bi and Sn can, r²SCAN can greatly overstate the polar distortion, as it did in PbTiO₃ and Sn₂P₂S₆.", "The values leave out spin–orbit coupling.", "The remaining notes are on the crystal's structure and ground state.", "The ground state's two gaps alone don't show whether spin–orbit coupling has inverted the bands.", "r²SCAN+rVV10 puts Cu's and Ag's filled d levels too high, so such a compound's gap is typically 0.6 to 1.1 eV too narrow, and can close."], "structure": {"cell": {"a": 8.248, "b": 8.095, "c": 7.247, "beta": 124.25}, "sites": [["Ag", "4b", 0, 0.2255, 0], ["Hg", "2a", 0.467, 0, 0.4842], ["Sn", "2a", 0.9743, 0, 0.4834], ["Se", "2a", 0.3469, 0, 0.7519], ["S", "2a", 0.8492, 0, 0.7147], ["S", "4b", 0.3644, 0.2616, 0.2384]], "relaxed_in": "r²SCAN+rVV10", "starting_structure": "a calculated one from the Open Quantum Materials Database"}, "values": {"powder_d_pm_per_V": null, "largest_d_with_pump_and_harmonic_polarised_alike_pm_per_V": null}, "ground_state": {"method": "r²SCAN+rVV10", "program": "dft", "energy_above_hull_meV_per_atom": 31, "magnetic_order": "none"}, "notes_on_the_results": {"notes": ["This run failed a check, so its figures are only in these notes, as calculated, and aren't given as values. In r²SCAN+rVV10 the gap is only 0.19 eV, which is too small for us to rely on a response of third order. In r²SCAN+rVV10 the least direct gap is only 0.19 eV, which is too small for us to rely on a response of third order.", "d = χ⁽²⁾/2 in pm/V, with x along a, y along b and z normal to both: d₁₂ = −176, d₁₁ = +139, d₁₃ = +116, d₃₂ = +99.0, d₃₃ = +51.4, d₃₁ = +47.3, and symmetry gives the rest.", "Kurtz and Perry's root mean square over orientations, as for a powder, is 160 pm/V. With the pump and its harmonic polarised alike, d reaches 241 pm/V, at θ = 47° from z and φ = 0° from x.", "The electrons' refractive index at low frequency is 3.007 for light polarised at θ = 10° from z and φ = 180° from x; 3.104 at θ = 80° from z and φ = 0° from x; 3.109 along b (x lies along a, and z is normal to a and b). Miller's ratio, the powder's d over the cube of the mean susceptibility of 8.45, is 0.266 pm/V. The run bounds its own numerical error at 3.68 pm/V in an entry of d."]}, "run_times": {"this_property": ["r²SCAN DFPT Raman tensors and χ⁽²⁾ with their ground state (8 atoms, 4×4×4 k-mesh, 384-point k-mesh for the density and further k-points of its own for the field's response): 12 min on 16 vCPUs (AMD EPYC)."]}}